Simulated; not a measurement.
{"formula": "Tl2U2SnSe6", "space_group": "C2/m", "property": "Mössbauer parameters", "of": {"nucleus": "119Sn"}, "method": {"name": "r²SCAN+rVV10", "program": "dft", "known_error": "In our tests its isomer shifts missed 27 measured ones by 0.12 mm/s on average, and its splittings were typically a quarter off, and too large for tin(II)."}, "notes": ["The parameters are for atoms at rest. Velocities are for the γ ray of 23.87 keV. The splitting has the sign of eQVzz, for the excited level's tabulated quadrupole moment Q of −132 mb (Stone, IAEA, INDC(NDS)-0833, 2021).", "The hyperfine field rests on the calculated magnetic order, leaves out its orbital and dipolar parts, and isn't given as a value. At Sb in Pd₂MnSb it was 15% too large (Phys. Rev. C 13, OSTI 7362589).", "The isomer shift is against CaSnO₃ or SnO₂, from the density at the nucleus by a straight line that is fitted to the measured shifts of 27 sites. How well it ranks similar crystals hasn't been tested.", "Spin–orbit coupling is left out, which can move the gradients at and beside Tl, U and Sn. In our tests it moved some heavy elements' by next to nothing, and Bi's in Bi₂Se₃ by over half.", "The gradients are those of the magnetic state, whose order, uneven filling of the orbitals or slight distortion can give a site a gradient or an asymmetry that the structure's symmetry forbids.", "The remaining notes are on the crystal's structure and ground state.", "A partly filled 5f shell has several states in r²SCAN, and a calculation can end in one that is up to 0.1 eV per atom above the lowest, with another gap and another ranking of the magnetic orders.", "The ground state's moments on uranium are the spins alone, without the orbital moments that spin–orbit coupling brings. The real moments on uranium, and their order, may be quite different, or they may vanish.", "r²SCAN puts the filled 5f levels of uranium too high and the empty ones too low, which can close a gap.", "The ground state's band edges weren't searched for again with spin–orbit coupling, so its gap with that may be too wide. The ground state's two gaps alone don't show whether spin–orbit coupling has inverted the bands.", "r²SCAN+rVV10 can give a metal moments that are too large, or that the real one lacks, and can choose the wrong order."], "caution": "The crystal's structure or ground state is in some doubt; see the notes after the results.", "values": {"sites": {"Sn": {"isomer_shift_mm_per_s": 3.86, "quadrupole_splitting_mm_per_s": 0.14, "Vzz_1e21_V_per_m2": -1.72, "asymmetry": 0.1, "Vzz_axis": "at 31° to its shortest bond (to Se)", "contact_hyperfine_field_T": null}}}, "structure": {"cell": {"a": 7.321, "b": 12.577, "c": 7.869, "beta": 106.76}, "sites": [["Tl", "4g", 0, 0.1597, 0], ["U", "4h", 0, 0.3334, 0.5], ["Sn", "2c", 0, 0, 0.5], ["Se", "4i", 0.2877, 0, 0.2942], ["Se", "8j", 0.2414, 0.1756, 0.7087]], "relaxed_in": "r²SCAN+rVV10", "starting_structure": "a calculated one from the Alexandria database"}, "ground_state": {"method": "r²SCAN+rVV10", "program": "dft", "energy_above_hull_meV_per_atom": 18, "magnetic_order": "antiferromagnetic", "kind_of_order_is_decided_in_this_method": false}, "notes_on_the_results": {"notes": ["At Sn the calculation gives a contact hyperfine field of size 24.9 T.", "By Löwdin's projections, Sn's valence shell holds 1.91 s and 1.65 p electrons, of which the p orbital along the axis of Vzz holds 0.56 electrons, and the two across it 0.54 each on average. These counts move charge from anions to cations, so they compare only between sites with like neighbours, and to about 0.03 electron. In our tests an imbalance of under 0.2 electron followed the gradient poorly. In a few test crystals an s electron was worth about +3.6 mm/s of shift, and a p electron −0.4.", "The remaining notes are on the crystal's structure and ground state.", "The magnetic order is undecided, since the lowest states are too close to rank with confidence."]}, "run_times": {"this_property": ["r²SCAN+rVV10 single point with electric field gradients, 2 runs (22 atoms, spin-polarised): 5.6 min (147 k-points) and 11 min (288 k-points) on 16 vCPUs (Intel Xeon).", "r²SCAN+rVV10 single point (22 atoms, 147 k-points, spin-polarised): 6.5 min on 16 vCPUs (Intel Xeon).", "Together these used 6.2 vCPU-hours."]}}